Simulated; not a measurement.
{"formula": "Y3Ni2Si4", "space_group": "C2/m", "property": "electric field gradients and quadrupole couplings", "method": {"name": "r²SCAN", "program": "our DFT code", "known_error": "In our tests on 74 crystals, 83 quadrupole couplings of various elements lay typically 10% from the measured ones, and within 25% four times in five, though small ones can be far off."}, "notes": ["The gradients are for atoms at rest. Vzz is the tensor's principal value of largest size. A coupling is the size of eQVzz/h, for the isotope's tabulated quadrupole moment Q (Stone, IAEA, INDC(NDS)-0833, 2021). A site's number counts its element's sites in the structure's order.", "The gradient at Ni is less sure than the known error says. In our repeats of gradients over 0.3 × 10²¹ V/m² that passed our other checks, our DFT code's and VASP's sizes differed by over a quarter at 17 of 48 sites of Ni and 12 of 44 of Ir, against 4% of all others."], "caution": "Some of these results are doubtful; see the notes after them.", "structure": {"cell": {"a": 10.343, "b": 4.056, "c": 7.907, "beta": 105.85}, "sites": [["Y", "2a", 0, 0, 0], ["Y", "4i", 0.3779, 0, 0.3069], ["Ni", "4i", 0.3138, 0, 0.6441], ["Si", "4i", 0.0984, 0, 0.4102], ["Si", "4i", 0.2824, 0, 0.9258]], "relaxed_in": "r²SCAN", "starting_structure": "a calculated one from the Alexandria database"}, "values": {"sites": {"Y1": {"Vzz_1e21_V_per_m2": -3.1, "asymmetry": 1.0}, "Y2": {"Vzz_1e21_V_per_m2": 0.46, "asymmetry": 0.37}, "Ni": {"Vzz_1e21_V_per_m2": 2.37, "asymmetry": 0.17, "Vzz_axis": "at 89° to its shortest bond (to Si)", "isotope": "61Ni", "quadrupole_coupling_size_MHz": 9.29, "highest_NQR_line_MHz": 4.67}, "Si1": {"Vzz_1e21_V_per_m2": -3.92, "asymmetry": 0.87}, "Si2": {"Vzz_1e21_V_per_m2": -3.9, "asymmetry": 0.68}}}, "ground_state": {"method": "r²SCAN", "program": "our DFT code", "energy_above_hull_meV_per_atom": 62, "magnetic_order": "none"}, "notes_on_the_results": {"notes": ["By Löwdin's projections, Ni's d orbitals hold 8.88 electrons, and dxy + dx²−y² − (dxz + dyz)/2 − dz² is −0.01, with z along the axis of Vzz. These counts move charge from anions to cations, so they compare only between sites with like neighbours, and to about 0.03 electron. A positive imbalance makes Vzz more positive, but uneven p orbitals, which aren't counted, often outweigh it.", "At Y1, Y2, Si1 and Si2, a coarser mesh of k-points may change the gradient by up to a quarter, or by 0.04 × 10²¹ V/m² where it is small.", "Where the asymmetry is near 1, Vzz's sign and axis say little.", "The remaining notes are on the crystal's structure and ground state.", "Another structure of this formula, one built by analogy with a form of Y₃Ni₂Ga₄, in space group C2/m too but with its atoms arranged differently, lies 55 meV per atom below the crystal."]}, "run_times": {"this_property": ["Our DFT code, r²SCAN single point with electric field gradients, 2 runs (9 atoms): 17 s (1,280 k-points) and 40 s (2,800 k-points) on 16 vCPUs (Intel Xeon).", "Our DFT code, r²SCAN single point (9 atoms, 576 k-points): 20 s on 16 vCPUs (Intel Xeon).", "Together these used 21 vCPU-minutes."]}}